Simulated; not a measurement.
{"formula": "CuMg14ZnO16", "space_group": "P4/mmm", "property": "dielectric response", "method": {"name": "r²SCAN finite displacements for the vibrations and the Born charges, by forces and Berry phases, and HSE06 perturbation theory for the electronic permittivity, at 0 K, in its magnetic order and averaged over that order's domains", "program": "dft", "known_error": "In our tests of this method on magnetic insulators in which HSE06 gave a value, most of them with a U, the electronic permittivity was typically 5% from the measured one (12 crystals, whose mean errors reached 10%), and the static one typically 7% (15, many measured at room temperature, whose mean errors reached 21%)."}, "notes": ["Perturbation theory here doesn't take r²SCAN with spin, so the electronic permittivity is HSE06's, on the same structure.", "But for a few atoms, the crystal's cell is nearly 16 copies of a smaller one. The smaller cell's bands and phonon branches are folded into this one's zone, so a gap may be direct, or a state or mode lie at Γ, only by that folding.", "The indices and the reflectance, at normal incidence, hold well below the gap and above the vibrations, and the polarisability is by Clausius and Mossotti's relation. A single permittivity is a mean over directions, and the single index and the reflectance follow from the mean electronic permittivity. The principal indices are listed lowest first, and the birefringence is their spread.", "Tensors have x along a and y in the plane of a and b, and a Born tensor is that of the atom at its site's listed position, with a row for each direction of the field. An element's sites are numbered in the structure's order.", "The listed frequencies are harmonic, at Γ and transverse, with each degenerate set given once. Stability away from Γ wasn't calculated.", "The remaining notes are on the crystal's structure and ground state.", "r²SCAN can choose the wrong magnetic order, or give one to a crystal that really has none."], "caution": "Some of these results are doubtful; see the notes after them.", "values": {"static_permittivity": 10.6, "electronic_permittivity": 3.22, "ionic_permittivity": 7.35, "refractive_index": 1.79, "principal_refractive_indices": [1.783, 1.783, 1.817], "birefringence": 0.034, "reflectance_below_the_gap": 0.081, "electronic_polarisability_Å3_per_formula_unit": 30.3, "static_permittivity_tensor": [[10.6, 0, 0], [0, 10.6, 0], [0, 0, 10.5]], "electronic_permittivity_tensor": [[3.18, 0, 0], [0, 3.18, 0], [0, 0, 3.3]], "born_charges_e": [{"site": "Cu", "mean": 1.93, "tensor": [[1.79, 0, 0], [0, 1.79, 0], [0, 0, 2.21]]}, {"site": "Mg1", "mean": 2.12, "tensor": [[2.09, 0, 0], [0, 2.31, 0], [0, 0, 1.97]]}, {"site": "Mg2", "mean": 1.99, "tensor": [[2.0, 0.19, 0], [0.19, 2.0, 0], [0, 0, 1.98]]}, {"site": "Mg3", "mean": 1.98, "tensor": [[2.0, 0, 0], [0, 1.96, 0], [0, 0, 1.99]]}, {"site": "Mg4", "mean": 2.0, "tensor": [[1.99, 0, 0], [0, 2.01, 0], [0, 0, 1.99]]}, {"site": "Zn", "mean": 2.24, "tensor": [[2.19, 0, 0], [0, 2.19, 0], [0, 0, 2.35]]}, {"site": "O1", "mean": -1.94, "tensor": [[-1.59, 0, 0], [0, -1.59, 0], [0, 0, -2.65]]}, {"site": "O2", "mean": -2.07, "tensor": [[-1.88, 0, 0], [0, -1.88, 0], [0, 0, -2.44]]}, {"site": "O3", "mean": -2.06, "tensor": [[-2.04, 0, 0], [0, -2.15, 0], [0, 0, -2.0]]}, {"site": "O4", "mean": -1.97, "tensor": [[-1.97, -0.07, 0], [-0.07, -1.97, 0], [0, 0, -1.97]]}, {"site": "O5", "mean": -2.0, "tensor": [[-2.29, 0, 0], [0, -1.83, 0], [0, 0, -1.88]]}, {"site": "O6", "mean": -2.07, "tensor": [[-2.22, 0, 0], [0, -2.02, 0], [0, 0, -1.96]]}], "infrared_active_frequencies_cm-1": [152, 164, 193, 193, 268, 275, 285, 303, 307, 331, 360, 367, 379, 387, 396, 403, 417, 419, 421, 432, 434, 444, 447, 458, 486, 493, 542, 548, 575, 597], "permittivity_that_each_adds": [0.02, 0.08, 0.06, 0.17, 0.01, 0.02, 0.01, 0.0, 0.0, 0.03, 0.29, 0.03, 0.86, 1.96, 3.32, 0.08, 0.22, 0.07, 0.0, 0.0, 0.07, 0.0, 0.01, 0.0, 0.0, 0.0, 0.01, 0.0, 0.01, 0.0], "other_optical_frequencies_cm-1": [204, 214, 215, 220, 260, 264, 286, 316, 318, 321, 326, 331, 344, 352, 367, 372, 374, 378, 379, 405, 408, 411, 418, 423, 423, 441, 444, 448, 457, 464, 492, 501, 502, 504, 582, 592, 622, 626], "highest_polar_longitudinal_frequency_cm-1": 704}, "structure": {"cell": {"a": 8.431, "c": 4.202}, "sites": [["Cu", "1a", 0, 0, 0], ["Mg", "2f", 0, 0.5, 0], ["Mg", "4j", 0.2495, 0.2495, 0], ["Mg", "4m", 0.2495, 0, 0.5], ["Mg", "4o", 0.2498, 0.5, 0.5], ["Zn", "1c", 0.5, 0.5, 0], ["O", "1b", 0, 0, 0.5], ["O", "1d", 0.5, 0.5, 0.5], ["O", "2e", 0, 0.5, 0.5], ["O", "4k", 0.2498, 0.2498, 0.5], ["O", "4l", 0.2523, 0, 0], ["O", "4n", 0.2469, 0.5, 0]], "relaxed_in": "r²SCAN", "starting_structure": "a calculated one from the Alexandria database"}, "ground_state": {"method": "r²SCAN", "program": "dft", "energy_above_hull_meV_per_atom": 22, "magnetic_order": "antiferromagnetic"}, "notes_on_the_results": {"notes": ["Of the 7.35 that the ions add to the mean permittivity, 3.32 comes from the vibration at 396 cm⁻¹ (kinetic energy 52% Mg and 47% O), 1.96 from that at 387 cm⁻¹ (63% O and 35% Mg) and 0.86 from that at 379 cm⁻¹ (52% O and 45% Mg). The lowest vibration that adds 0.1 or more is at 193 cm⁻¹ (53% Cu, 21% Mg and 18% Zn), and adds 0.17. The polar vibrations' mean frequency, weighted by what each adds and taken over inverse squares, is 371 cm⁻¹. That leaves out those under 193 cm⁻¹, which together add only 0.10.", "The lowest optical vibration's kinetic energy is 53% Zn and 31% Cu, and the highest one's 71% O and 29% Mg.", "Where the gap without exact exchange is narrow or closed, as it is here, HSE06's electronic permittivity can be far off.", "The structure's symmetry forbids piezoelectricity.", "For comparison, the crystal was relaxed again and calculated wholly in PBEsol, with a U of 7 eV on Cu. Its volume there is 0.6% larger. Its gap on the k-mesh is then 1.18 eV. That gives a mean electronic permittivity of 3.77 and a static one of 11.5, with the lowest vibration at 147 cm⁻¹. That relaxation, and any run in PBEsol with phonons or Berry phases, count in this record's times, but not in its values.", "The remaining notes are on the crystal's structure and ground state.", "A distortion to a lower symmetry strains the crystal by up to 0.9% and shifts atoms by up to 0.07 Å, which is averaged out in the structure that is given.", "Without a U, the gap in r²SCAN of a compound with moments on an open d shell can be several times too narrow."]}, "run_times": {"this_property": ["r²SCAN finite-difference Γ-point phonons with their ground state (64 atoms, 96 k-points, spin-polarised): 2.2 h on 16 vCPUs (Intel Xeon).", "r²SCAN single point with Berry-phase polarisation, 49 runs (64 atoms, 5×5×5 k-mesh, spin-polarised): 50 s to 7.7 min each on 16 vCPUs, summing to 3.0 h.", "HSE06 single point (64 atoms, 3×3×3 k-mesh, spin-polarised): 5.2 min on 16 vCPUs (Intel Xeon).", "HSE06 DFPT permittivity and Born charges with their ground state (64 atoms, 3×3×3 k-mesh, further k-points of its own for the field's response, spin-polarised): 39 min on 32 vCPUs (Intel Xeon).", "PBEsol+U single point, 2 runs (64 atoms, 3×3×3 k-mesh, spin-polarised): 15 to 26 s each on 16 vCPUs (Intel Xeon).", "PBEsol+U search for the lowest filling of the orbitals (64 atoms, 4 k-points, spin-polarised, light settings): 2.3 min on 16 vCPUs (Intel Xeon).", "PBEsol+U relaxation, 2 runs (64 atoms, spin-polarised): 56 s (96 k-points, 2 steps) and 64 s (3×3×3 k-mesh, 8 steps) on 16 vCPUs (Intel Xeon).", "PBEsol+U single point with band energies, 3 runs (64 atoms, 96 k-points, spin-polarised): from 24 s (bands at 15 k-points) to 1.8 min (bands at 43 k-points) on 16 vCPUs, summing to 3.1 min.", "PBEsol+U DFPT Γ-point phonons, permittivity and Born charges with their ground state (64 atoms, 36 k-points, further k-points of its own for the field's response, spin-polarised): 35 min on 16 vCPUs (Intel Xeon).", "Together these used 116 vCPU-hours."]}}